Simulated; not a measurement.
{"formula": "NaBH4", "space_group": "P4_2/nmc", "property": "cell", "units": {"volume": "Å³ per atom", "a": "Å", "c": "Å"}, "notes": ["A calculated cell leaves out zero-point and thermal expansion, unless its method names them.", "The starting structure is a calculated one from the Materials Project, with 12 atoms in the primitive cell.", "At room temperature it is cubic, with its BH₄ ions oriented at random. This is the ordered tetragonal form that it takes when cold.", "A method without structure_from relaxed the crystal itself. Its time sums all of its runs on this crystal, with any search of magnetic orders. A method with structure_from starts from that ground state, whose runs its time leaves out, and so does one with relaxed_again_from, which then relaxes the crystal by its own method. Runs on elements and free atoms, which many crystals share, are mostly left out too. Machines differ, so like runs' times can differ severalfold. K-points are counted before symmetry."], "calculated": {"the local density approximation": [{"method": "LDA", "program": "our DFT code", "values": {"volume": 8.17, "a": 4.161, "c": 5.665}, "vCPU_hours": 0.023, "longest_run": "Our DFT code, LDA relaxation (12 atoms, 96 k-points, 8 steps): 5 s on 4 vCPUs (AMD EPYC)"}], "GGAs": [{"method": "AM05", "program": "VASP 6.6.1", "values": {"volume": 9.29, "a": 4.349, "c": 5.897}}, {"method": "BLYP", "program": "our DFT code", "values": {"volume": 9.73, "a": 4.436, "c": 5.937}, "vCPU_hours": 0.027, "longest_run": "Our DFT code, BLYP relaxation (12 atoms, 96 k-points, 8 steps): 6 s on 4 vCPUs (AMD EPYC)"}, {"method": "PBE", "program": "our DFT code", "values": {"volume": 9.33, "a": 4.36, "c": 5.892}, "vCPU_hours": 0.024, "longest_run": "Our DFT code, PBE relaxation (12 atoms, 96 k-points, 8 steps): 5 s on 4 vCPUs (AMD EPYC)"}, {"method": "PBEsol", "program": "our DFT code", "values": {"volume": 8.82, "a": 4.269, "c": 5.805}, "vCPU_hours": 0.023, "longest_run": "Our DFT code, PBEsol relaxation (12 atoms, 96 k-points, 7 steps): 5 s on 4 vCPUs (AMD EPYC)"}, {"method": "revPBE", "program": "our DFT code", "values": {"volume": 10.1, "a": 4.488, "c": 6.019}, "vCPU_hours": 0.027, "longest_run": "Our DFT code, revPBE relaxation (12 atoms, 96 k-points, 10 steps): 6 s on 4 vCPUs (AMD EPYC)"}, {"method": "RPBE", "program": "our DFT code", "values": {"volume": 10.21, "a": 4.509, "c": 6.027}, "vCPU_hours": 0.026, "longest_run": "Our DFT code, RPBE relaxation (12 atoms, 96 k-points, 10 steps): 6 s on 4 vCPUs (AMD EPYC)"}], "GGAs with dispersion forces": [{"method": "BEEF-vdW", "program": "VASP 6.6.1", "values": {"volume": 9.44, "a": 4.388, "c": 5.884}}, {"method": "optB86b-vdW", "program": "VASP 6.6.1", "values": {"volume": 8.96, "a": 4.299, "c": 5.819}}, {"method": "optB88-vdW", "program": "VASP 6.6.1", "values": {"volume": 8.93, "a": 4.295, "c": 5.807}}, {"method": "PBE+D3", "program": "our DFT code", "values": {"volume": 8.62, "a": 4.237, "c": 5.765}, "vCPU_hours": 0.026, "longest_run": "Our DFT code, PBE+D3 relaxation (12 atoms, 96 k-points, 7 steps): 5 s on 4 vCPUs (AMD EPYC)"}, {"method": "rev-vdW-DF2", "program": "VASP 6.6.1", "values": {"volume": 8.97, "a": 4.302, "c": 5.818}}, {"method": "revPBE+D3", "program": "our DFT code", "values": {"volume": 8.57, "a": 4.226, "c": 5.761}, "vCPU_hours": 0.029, "longest_run": "Our DFT code, revPBE+D3 relaxation (12 atoms, 96 k-points, 7 steps): 6 s on 4 vCPUs (AMD EPYC)"}, {"method": "rVV10", "program": "VASP 6.6.1", "values": {"volume": 8.86, "a": 4.279, "c": 5.803}}, {"method": "vdW-DF-cx", "program": "VASP 6.6.1", "values": {"volume": 9.14, "a": 4.323, "c": 5.87}}, {"method": "vdW-DF2", "program": "VASP 6.6.1", "values": {"volume": 9.28, "a": 4.361, "c": 5.853}}, {"method": "vdW-DF3-opt2", "program": "VASP 6.6.1", "values": {"volume": 8.81, "a": 4.276, "c": 5.785}}], "meta-GGAs": [{"method": "LAK", "program": "VASP 6.6.1", "values": {"volume": 8.83, "a": 4.282, "c": 5.781}}, {"method": "MS2", "program": "VASP 6.6.1", "values": {"volume": 8.85, "a": 4.293, "c": 5.762}}, {"method": "revTPSS", "program": "VASP 6.6.1", "values": {"volume": 9.06, "a": 4.324, "c": 5.815}}, {"method": "r²SCAN", "program": "our DFT code", "values": {"volume": 8.92, "a": 4.294, "c": 5.802}, "vCPU_hours": 0.036, "longest_run": "Our DFT code, r²SCAN relaxation (12 atoms, 96 k-points, 8 steps): 6 s on 4 vCPUs (Intel Xeon)"}, {"method": "r²SCAN", "program": "VASP 6.6.1", "values": {"volume": 8.85, "a": 4.283, "c": 5.791}}, {"method": "r²SCAN+D3", "program": "our DFT code", "values": {"volume": 8.6, "a": 4.239, "c": 5.745}, "vCPU_hours": 0.037, "longest_run": "Our DFT code, r²SCAN+D3 relaxation (12 atoms, 96 k-points, 8 steps): 6 s on 4 vCPUs (AMD EPYC)"}, {"method": "r²SCAN+D4", "program": "our DFT code", "values": {"volume": 8.82, "a": 4.276, "c": 5.79}, "vCPU_hours": 0.043, "longest_run": "Our DFT code, r²SCAN+D4 relaxation (12 atoms, 96 k-points, 7 steps): 6 s on 4 vCPUs (AMD EPYC)"}, {"method": "r²SCAN+rVV10", "program": "our DFT code", "values": {"volume": 8.72, "a": 4.26, "c": 5.766}, "vCPU_hours": 0.044, "longest_run": "Our DFT code, r²SCAN+rVV10 relaxation (12 atoms, 96 k-points, 7 steps): 6 s on 4 vCPUs (AMD EPYC)"}, {"method": "SCAN", "program": "VASP 6.6.1", "values": {"volume": 8.73, "a": 4.264, "c": 5.762}}], "hybrid functionals": [{"method": "B3LYP", "program": "our DFT code", "values": {"volume": 9.41, "a": 4.384, "c": 5.877}, "vCPU_hours": 0.13, "longest_run": "Our DFT code, B3LYP relaxation (12 atoms, 32 k-points, 6 steps): 14 s on 16 vCPUs (AMD EPYC)"}, {"method": "HSE06", "program": "our DFT code", "values": {"volume": 9.15, "a": 4.335, "c": 5.846}, "vCPU_hours": 0.13, "longest_run": "Our DFT code, HSE06 relaxation (12 atoms, 32 k-points, 11 steps): 12 s on 16 vCPUs (AMD EPYC)"}, {"method": "HSE06+D3", "program": "our DFT code", "values": {"volume": 8.45, "a": 4.212, "c": 5.717}, "vCPU_hours": 0.17, "longest_run": "Our DFT code, HSE06 single point with band energies (12 atoms, 64 k-points, bands at 3 k-points): 13 s on 16 vCPUs (Intel Xeon)"}, {"method": "HSEsol", "program": "our DFT code", "values": {"volume": 8.77, "a": 4.267, "c": 5.781}, "vCPU_hours": 0.16, "longest_run": "Our DFT code, HSEsol single point with band energies (12 atoms, 54 k-points, bands at 4 k-points): 15 s on 16 vCPUs (AMD EPYC)"}, {"method": "PBE0", "program": "our DFT code", "values": {"volume": 9.13, "a": 4.333, "c": 5.836}, "vCPU_hours": 0.12, "longest_run": "Our DFT code, PBE0 relaxation (12 atoms, 32 k-points, 9 steps): 10 s on 16 vCPUs (AMD EPYC)"}, {"method": "r²SCAN0", "program": "our DFT code", "values": {"volume": 8.85, "a": 4.287, "c": 5.782}, "vCPU_hours": 0.11, "longest_run": "Our DFT code, r²SCAN0 relaxation (12 atoms, 32 k-points, 6 steps): 10 s on 16 vCPUs (AMD EPYC)"}, {"method": "r²SCANh", "program": "our DFT code", "values": {"volume": 8.91, "a": 4.294, "c": 5.796}, "vCPU_hours": 0.11, "longest_run": "Our DFT code, r²SCANh relaxation (12 atoms, 32 k-points, 4 steps): 8 s on 16 vCPUs (AMD EPYC)"}], "quantum Monte Carlo and coupled clusters": [{"method": "AFQMC", "program": "Our DFT code; VASP 6.6.1", "structure_from": "r²SCAN", "calculation": "AFQMC on the volume", "qualified_as": {"volume": "in a supercell of 24 atoms, carried to the infinite crystal by the RPA"}, "uncertainty_of_the_calculation": {"volume": 0.24}, "notes": ["Our DFT code calculated the energy by auxiliary-field quantum Monte Carlo (AFQMC) at 8.07, 8.92 and 9.85 Å³ per atom, in a supercell of 24 atoms at one k-point, with a basis made from PBEsol's orbitals. VASP carried it to the infinite crystal by the random-phase approximation (RPA) on Hartree–Fock orbitals. The cell's shape changes as it does under a slight pressure in r²SCAN. At each volume, r²SCAN relaxed the atoms."], "values": {"volume": 8.83}}]}, "without_a_value": [{"methods": ["OFR2 in VASP"], "why": "Our set-up doesn't run it."}]}